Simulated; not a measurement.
{"formula": "HfZrO", "space_group": "P2_1/c", "property": "surface energy and work function", "of": {"face": "(0 1 0)", "terminations": ["2 O, with HfZr at 0.92 Å beneath it as cut", "HfZr, with HfZr at 1.03 Å beneath it as cut"]}, "method": {"name": "r²SCAN on a slab", "program": "dft", "known_error": "In our r²SCAN tests, work functions were 0.2 eV too low on average and up to 0.7 (37 faces of 16 crystals), and five elements' mean surface energies within 21% of measurement; compounds' are untested."}, "notes": ["The surface stress is rough: in our test on one face of a metal, it went from 0.8 to 1.9 N/m with the mesh and the thickness.", "The cut breaks 18.4 Hf–Zr (3.05 to 3.29 Å), 9.2 Hf–Hf (3.24 to 3.28 Å), 9.2 Hf–O (2.25 to 2.28 Å), 9.2 Zr–O (2.30 to 2.32 Å) and 9.2 Zr–Zr (3.24 to 3.28 Å) bonds per nm², for the two new faces together.", "The slab's two sides differ, so its energy and stress are their means, and any pair of numbers is in the order of the terminations.", "The slab is bare and stoichiometric. A learned potential (PET-OMat) chose its cut and starting positions, from which r²SCAN relaxed it, with its middle held. A reconstruction may have been missed, and no other thickness was tried.", "The values leave out spin–orbit coupling."], "values": {"mean_surface_energy_J_per_m2": 2.09, "work_function_eV": [4.3, 3.34], "mean_tensile_surface_stress_averaged_over_directions_N_per_m": 0.8, "outer_atoms_move_out_from_slab_middle_A": [{"O": {"least": -0.24, "greatest": -0.14}}, {"Hf": -0.08, "Zr": -0.04}]}, "structure": {"cell": {"a": 6.029, "b": 5.729, "c": 6.027, "beta": 116.17}, "sites": [["Hf", "4e", 0.1298, 0.1611, 0.3695], ["Zr", "4e", 0.3687, 0.6588, 0.631], ["O", "4e", 0.244, 0.0021, 0.7456]], "relaxed_in": "r²SCAN", "starting_structure": "a calculated one from the Alexandria database", "slab": {"atoms": 24, "thickness_A": 11.5, "surface_cell": {"a": 6.03, "b": 6.03, "gamma": 116.2}}}, "ground_state": {"method": "r²SCAN", "program": "dft", "energy_above_hull_meV_per_atom": 37, "magnetic_order": "none"}, "notes_on_the_results": {"notes": ["Another cut of this face gives 1.92 J/m².", "The remaining notes are on the crystal's structure and ground state.", "Another structure of this formula, one from Alexandria in space group P2_1/c too but with its atoms arranged differently, lies 14 meV per atom below the crystal."]}, "run_times": {"this_property": ["The learned potential PET-OMat, first guess at the structure, which DFT may not use (12 atoms): 8 s on 4 vCPUs (AMD EPYC).", "The learned potential PET-OMat, screening and relaxations of candidate slabs, 3 runs (at most 112 atoms): from 40 s (1 face) to 4.3 min (15 faces) on 16 vCPUs, summing to 5.8 min.", "r²SCAN relaxation in a fixed cell, 5 runs (cell with vacuum): from 33 s (24 atoms, 42 k-points, 5 steps) to 3.3 min (84 atoms, 12 k-points, 6 steps) on 16 vCPUs (Intel Xeon), summing to 7.0 min.", "r²SCAN single point, 8 runs: from 39 s (12 atoms, 1,080 k-points) to 4.4 min (84 atoms, 30 k-points, cell with vacuum) on 16 vCPUs (Intel Xeon), summing to 11 min.", "Together these used 6.2 vCPU-hours.", "These runs were for 5 cuts of its faces together."]}}